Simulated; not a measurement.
{"formula": "NbVAs", "space_group": "Pnma", "property": "electric field gradients and quadrupole couplings", "method": {"name": "r²SCAN", "program": "dft", "known_error": "In our tests on 74 crystals, 83 quadrupole couplings of various elements lay typically 10% from the measured ones, and within 25% four times in five, though small ones can be far off."}, "notes": ["The gradients are for atoms at rest. Vzz is the tensor's principal value of largest size. A coupling is the size of eQVzz/h, for the isotope's tabulated quadrupole moment Q (Stone, IAEA, INDC(NDS)-0833, 2021)."], "caution": "Some of these results are doubtful; see the notes after them.", "values": {"sites": {"Nb": {"Vzz_1e21_V_per_m2": -2.93, "asymmetry": 0.66, "isotope": "93Nb", "quadrupole_coupling_size_MHz": 22.7, "highest_NQR_line_MHz": 3.65}, "V": {"Vzz_1e21_V_per_m2": -2.5, "asymmetry": 0.67, "isotope": "51V", "quadrupole_coupling_size_MHz": 3.15, "highest_NQR_line_MHz": 0.642}, "As": {"Vzz_1e21_V_per_m2": 4.35, "asymmetry": 0.4, "Vzz_axis": "at 80° to its shortest bond (to V)", "isotope": "75As", "quadrupole_coupling_size_MHz": 32.7, "highest_NQR_line_MHz": 16.8}}}, "structure": {"cell": {"a": 6.582, "b": 3.491, "c": 7.924}, "sites": [["Nb", "4c", 0.0446, 0.25, 0.1653], ["V", "4c", 0.1327, 0.25, 0.5575], ["As", "4c", 0.2561, 0.25, 0.8597]], "relaxed_in": "r²SCAN", "starting_structure": "a guess, made by putting other elements into another crystal's structure, and relaxing or resizing it with learned potentials"}, "ground_state": {"method": "r²SCAN", "program": "dft", "energy_above_hull_meV_per_atom": 0, "magnetic_order": "none"}, "notes_on_the_results": {"notes": ["By Löwdin's projections, As's p orbital along the axis of Vzz holds 1.24 electrons, and the two across it 1.26 each on average. These counts move charge from anions to cations, so they compare only between sites with like neighbours, and to about 0.03 electron. In our tests an imbalance of under 0.2 electron followed the gradient poorly.", "At Nb and V, a coarser mesh of k-points may change the gradient by up to a quarter, or by 0.04 × 10²¹ V/m² where it is small."]}, "run_times": {"this_property": ["r²SCAN single point with electric field gradients (12 atoms, 1,008 k-points): 17 s on 16 vCPUs (AMD EPYC).", "r²SCAN single point with electric field gradients (12 atoms, 480 k-points): 27 s on 4 vCPUs (AMD EPYC).", "r²SCAN single point (12 atoms, 480 k-points): 40 s on 4 vCPUs (AMD EPYC).", "Together these used 9.0 vCPU-minutes."]}}